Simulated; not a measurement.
{"formula": "Ti4Rh5Al", "space_group": "P4/mmm", "property": "optical response and colour of a metal", "method": {"name": "r²SCAN", "program": "dft", "known_error": "In our tests on 21 metals, its reflectance near 633 nm missed the measured one by 4 percentage points in the median, but by 19 to 28 in copper, TiN and AuAl₂, and in an earlier test by 38 in VN."}, "notes": ["The spectrum is that of independent particles, without local fields or spin–orbit coupling. The free electrons' damping isn't calculated, but taken as 0.1 eV. The transitions between bands are smeared by 0.1 eV, and their lifetimes, which would smooth peaks and dips, are left out.", "A reflectance is a flat surface's at normal incidence, and the colour is that of its mirror reflection in daylight. They and ε are means over polarisations. The film is free-standing and has that mean ε, and the sunlight is AM1.5G. The sphere is far smaller than the wavelength, and a value for a range is a mean over photon energy. The dip is the lowest clear local minimum from 390 to 750 nm, and its place is only rough.", "These are the figures of the magnetic order that is given, and can change much with that order. The plasma energy and colour can be far off if the moments are false.", "The lowest plasmon is taken as the first energy at which ε₁ rises through zero with an ε₂ under 2, or under 5 if that zero is sharp. The strongest peak of energy loss can lie far higher. Over 8 eV ε₁ often grazes zero, so the plasmon can be many eV wide, and another zero could have counted. Its energy hasn't been tested against measurement."], "caution": "The crystal's structure or ground state is in some doubt; see the notes after the results.", "values": {"unscreened_plasma_energy_of_free_electrons_eV": 4.3, "least_unscreened_plasma_energy_over_polarisations_eV": 4.05, "polarisation_of_plasmon_and_onset": "along c", "lowest_plasmon_eV": 12.6, "interband_onset_eV": null, "reflectance_percent": {"450 nm": 48, "550 nm": 48, "633 nm": 51, "650 nm": 52}, "permittivity_at_633_nm": {"ε1": 1.4, "ε2": 20}, "dip_in_reflectance": {"wavelength_nm": 510, "reflectance_percent": 46}, "interband_ε2": {"0.5 eV": 76, "0.75 eV": 35, "1 eV": 26, "1.25 eV": 27, "1.5 eV": 28, "2 eV": 19, "3 eV": 19, "5 eV": 11}, "colour_CIELAB": {"L*": 75, "a*": 3, "b*": 0, "C*": 3}, "sunlight_absorbed_by_an_opaque_piece_percent": 42, "daylight_through_a_10_nm_film_percent": 25, "width_of_hyperbolic_range_eV": 0.0, "absorption_of_a_small_sphere_in_water_um2_per_um3": {"400 to 700 nm": 12, "700 to 1350 nm": 5.1}, "mean_interband_ε2_from_800_to_2500_nm": 34}, "structure": {"cell": {"a": 2.947, "c": 16.608}, "sites": [["Ti", "2g", 0, 0, 0.1024], ["Ti", "2g", 0, 0, 0.3065], ["Rh", "1c", 0.5, 0.5, 0], ["Rh", "2h", 0.5, 0.5, 0.2051], ["Rh", "2h", 0.5, 0.5, 0.4067], ["Al", "1b", 0, 0, 0.5]], "relaxed_in": "r²SCAN", "starting_structure": "a calculated one from the Alexandria database"}, "ground_state": {"method": "r²SCAN", "program": "dft", "energy_above_hull_meV_per_atom": 43, "magnetic_order": "antiferromagnetic", "kind_of_order_is_decided_in_this_method": false}, "notes_on_the_results": {"notes": ["The free electrons' plasma energy is 4.30 eV (4.1 across c and 4.8 along c). The plasmon is given for light polarised along c, where the crystal conducts best. That polarisation's ε₁ first rises through zero at 1.94 eV, but with an ε₂ of 9.6 that is too damped to count as a plasmon. The lowest zero that is sharp, or has little loss, is the plasmon at 12.60 eV.", "Up to 8 eV, the mean ε₂ of the transitions between bands has a local peak of 21 at 3.8 eV. For light polarised along c, the ε₂ of the transitions between bands is already over 1 at 0.3 eV, the lowest energy that is looked at, so no onset is given. A clear window, in which it stays under 1 just above the plasmon, is looked for only where the plasmon lies under 5 eV.", "At 633 nm, by axis, ε is 1.8 + 25i across c and 0.56 + 9.5i along c. Depending on the polarisation, it reflects 56% across c and 40% along c, a contrast of 16 points.", "The absorption of a small sphere of it in water has no strong, clear peak between 0.5 and 5 eV, but rises to 42 μm² per μm³ by 5 eV. The sphere's plasmon needs ε₁ near −3.5 and a small ε₂.", "From 0.93 eV to 1.93 eV, ε₁ is negative for one polarisation and positive for another, and that is the widest of several such stretches. But to count as hyperbolic it has to be larger in size than ε₂ in both, and no such range is 0.05 eV wide. Within that stretch it comes nearest at 1.12 eV, where ε is 9.4 + 32i across c and −22 + 22i along c.", "The remaining notes are on the crystal's structure and ground state.", "The magnetic order is undecided, since the lowest states are too close to rank with confidence. DFT often gives a metal weak moments that the real one lacks, so this one's may not be real."]}, "run_times": {"this_property": ["r²SCAN single point with independent-particle optics (10 atoms, 576 k-points, 288-point k-mesh for the optics, 161 bands, k·p interpolation between the k-points, spin-polarised): 4.1 min on 4 vCPUs (AMD EPYC)."]}}